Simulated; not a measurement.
{"formula": "NaGe2N3", "space_group": "Cmc2_1", "property": "large polarons", "method": {"name": "r²SCAN, by Fröhlich's model and Feynman's solution of it, from the band masses, the Born charges and the vibrations at Γ", "program": "dft", "known_error": "In our tests on six simple semiconductors and halides, the electrons' coupling lay within 20% of the value that follows from measurements in five (listed by Devreese, arXiv:cond-mat/0004497) and was half of it in CuCl (whose measured phonon we took from memory), and holes, edges of d or f bands and compounds of Pb, Bi or Po weren't tested."}, "notes": ["Masses are in electron masses, at the polar phonons' energy from each band edge, and α is the Fröhlich coupling. The model leaves out short-range forces, which can trap a carrier whatever its α.", "Here k is in the reciprocal vectors of the cell that is given.", "The remaining notes are on the crystal's structure and ground state.", "The gap in r²SCAN is typically 20 to 30% too narrow, by our tests."], "values": {"electron_frohlich_coupling": 0.726, "electron_polaron_binding_meV": 60, "electron_polaron_mass_m_e": 0.33, "hole_frohlich_coupling": 2.26, "hole_polaron_binding_meV": 191, "hole_polaron_mass_m_e": 4.4, "mean_longitudinal_polar_phonon_meV": 82}, "structure": {"cell": {"a": 9.873, "b": 5.778, "c": 5.124}, "sites": [["Na", "4a", 0, 0.1623, 0], ["Ge", "8b", 0.1681, 0.3434, 0.4676], ["N", "4a", 0, 0.243, 0.5371], ["N", "8b", 0.2091, 0.3679, 0.1125]], "relaxed_in": "r²SCAN", "starting_structure": "a calculated one from the Materials Project"}, "ground_state": {"method": "r²SCAN", "program": "dft", "energy_above_hull_meV_per_atom": 0, "magnetic_order": "none"}, "notes_on_the_results": {"notes": ["ε∞ is 4.67 and ε₀ is 9.07, and 1/ε∞ − 1/ε₀, as a mean over directions, is 0.104. The longitudinal polar modes that screen most lie between 43 and 120 meV.", "Electrons, at Γ: the conductivity mass is 0.29, and α uses ⟨√m⟩² = 0.28. Summed over the polar modes, α is 0.73, and with a mean phonon of 82 meV the length √(ħ/2mω) is 12.8 Å. The polaron is bound by 60.3 meV, and its mass is 0.33.", "Holes, at a point near k = (0.33, 0, 0.44): the conductivity mass is 2.5, and α uses ⟨√m⟩² = 2.7. Summed over the polar modes, α is 2.26, and with a mean phonon of 82 meV the length √(ħ/2mω) is 4.1 Å. The polaron is bound by 191 meV, and its mass is 4.4. With the band's anisotropy, the coupling adds to the polaron's mass, to first order, as α = 2.84 would in a round band. By direction and band, the masses run from about 0.91 to 8.2 or more, so one mass stands for them only roughly. So heavy a carrier, with so short a length, may really be a small polaron, which this model doesn't describe. The band is no ellipsoid, and by a rough estimate its warping could change the polaron's mass by a tenth to a fifth. Another valley at a point near k = (0.33, 0.46, 0.01), 0.11 eV further from the gap, is left out.", "Each band within 0.12 eV of an edge is calculated out to 0.4 Å⁻¹ from it, and interpolated smoothly between the calculated directions. The conductivity mass is from the carriers' mean squared speed in those bands, by Boltzmann's weights. Their kT is set to two fifths of the phonons' energy, so that a parabolic band's current would be carried at that energy.", "For the coupling and the range of masses, a band is taken as a parabola in each direction, which understates α and the polaron's mass where it flattens further out. Where it doesn't reach the phonons' energy, the parabola is fitted where it comes nearest to that, and is rough. In the coupling, a split-off band counts by its Boltzmann factor at 300 K, or is left out if it's over 0.04 eV away and flat in some direction. A polaron's mass is the conductivity mass times the factor that Feynman's whole solution gives for the ellipsoid that best fits its band."]}, "run_times": {"this_property": ["r²SCAN DFPT Γ-point phonons, permittivity and Born charges with their ground state (12 atoms, 72 k-points, further k-points of its own for the field's response): 3.6 min on 4 vCPUs (AMD EPYC 7571).", "r²SCAN single point with band energies, 5 runs (12 atoms, 72 k-points): from 8 s (bands at 1 k-point) to 15 s (bands at 56 k-points) on 4 vCPUs (AMD EPYC), summing to 52 s.", "r²SCAN single point with band energies (12 atoms, 72 k-points, bands at 197 k-points): 13 s on 16 vCPUs (AMD EPYC).", "Together these used 21 vCPU-minutes."]}}